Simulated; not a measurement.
{"formula": "V2RuB2", "space_group": "P4/mbm", "property": "orbital make-up of the electronic states", "method": {"name": "r²SCAN, with Löwdin's projections of the states", "program": "our DFT code", "known_error": "In our tests on 61 crystals, our DFT code and VASP agreed within 0.05 eV on a centre and 1 point on a share nine times in ten, but another choice of orbitals often changes a share by 10 to 60% of itself, and typically moves a centre by 0.1 eV, or by 0.3 for an early metal's d and 0.7 for a metal's p."}, "notes": ["Our DFT code projects the states on free atoms' orbitals, made orthogonal by Löwdin's method, and our own script averages over energy, so counts and shares are approximate.", "A shell's centre is the mean energy of the middle 80% of its filled states, over all its element's atoms, and its marks are the means around their 10% and 90% points. Its count includes its share of the bonds, so a formally empty shell has one too.", "Energies are from the Fermi level, and states are counted down to −12 eV, or −17 for V 3d and B 2p. A shell may have gaps between its marks, so its centre is a mean and needn't be a level. Weight in a distant band can pull a mark far out, and the centre too.", "Densities of states are of both spins, and are converged to about 5%, except beside narrow peaks and in dips. Those at the Fermi level are averaged over about 0.1 eV, so beside a steep edge they take in its tail.", "The rest of the states lies in shells that aren't named, such as most elements' outer s, or in no orbital, as between the atoms. Most metals' empty p shells aren't projected on, so their neighbours' counts and shares take in part of that weight."], "caution": "The crystal's structure or ground state is in some doubt; see the notes after the results.", "structure": {"cell": {"a": 5.736, "c": 3.02}, "sites": [["V", "4g", 0.1722, 0.6722, 0], ["Ru", "2b", 0, 0, 0.5], ["B", "4h", 0.3882, 0.8882, 0.5]], "relaxed_in": "r²SCAN", "starting_structure": "a calculated one from the Alexandria database"}, "values": {"filled_shells": {"V 3d": {"electrons_per_atom": 3.9, "centre_eV": -2.86, "lower_mark_eV": -6.3, "upper_mark_eV": -0.3}, "Ru 4d": {"electrons_per_atom": 7.1, "centre_eV": -3.95, "lower_mark_eV": -6.3, "upper_mark_eV": -1.7}, "B 2p": {"electrons_per_atom": 2.6, "centre_eV": -4.49, "lower_mark_eV": -7.9, "upper_mark_eV": -2.1}}, "states_at_the_fermi_level_per_eV_per_atom": 0.7, "mean_states_per_eV_per_atom_in_ranges_from_the_fermi_level": {"−1.5 to 0 eV": 0.39, "−0.3 to 0 eV": 0.72, "0 to 0.3 eV": 0.82, "0 to 1.5 eV": 0.87}, "shares_at_the_fermi_level_percent": {"V 3d": 72, "Ru 4d": 21, "B 2p": 4, "the rest": 3}, "states_at_the_fermi_level_per_eV_per_atom_of_its_element": {"V 3d": 1.25, "Ru 4d": 0.75, "B 2p": 0.075}}, "ground_state": {"method": "r²SCAN", "program": "our DFT code", "energy_above_hull_meV_per_atom": 61, "magnetic_order": "ferromagnetic", "kind_of_order_is_decided_in_this_method": false}, "notes_on_the_results": {"notes": ["Within 1.5 eV of the Fermi level the density of states, per eV and atom and averaged over about 0.1 eV, is highest (1.04) at +0.50 eV. Within 1.5 eV of the Fermi level it is lowest (0.17) at −0.80 eV.", "The remaining notes are on the crystal's structure and ground state.", "The magnetic order is undecided, since the lowest states are too close to rank with confidence. DFT often gives a metal weak moments that the real one lacks, so this one's may not be real."]}, "run_times": {"this_property": ["Our DFT code, r²SCAN single point with density of states (10 atoms, 432 k-points, 3,168-point k-mesh for the density of states, spin-polarised): 59 s on 16 vCPUs (Intel Xeon)."]}}